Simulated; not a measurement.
{"formula": "ZrO1.938Te0.062", "space_group": "P2_1/c", "property": "random alloy", "of": {"alloy": "Zr(O1-xTex)2", "x": 0.031}, "method": {"name": "r²SCAN on a special quasirandom cell of 96 atoms, at 0 K and without the entropy of mixing; the gap is HSE06's without spin–orbit coupling, self-consistent on one k-point, plus what a dense mesh adds in the end members, and with degenerate band edges averaged", "program": "The DFT code, and icet 4.0 for the arrangement", "known_error": "In our tests on 150 semiconductors to which it gave 1 to 4 eV, HSE06 missed the measured gap by 0.3 eV on average, and was up to about 1 eV too narrow in ionic ones."}, "notes": ["In our tests two codes' mixing energies differed by up to 1.3 meV per atom, which here would be 0.06 eV in the interaction parameter.", "The cell holds only 2 Te atoms, so it is a rough stand-in for a random alloy.", "Te could take 2 kinds of site, and which it prefers wasn't sought.", "The formation energy is relative to ω-Zr (lower in r²SCAN than its usual form), O₂ molecules and trigonal Te.", "Coordinates of k are in the reciprocal axes of the conventional cell."], "caution": "Some of these results are doubtful; see the notes after them.", "values": {"band_gap_eV": 3.3, "band_gap_with_spin_orbit_eV": 3.26, "gap_type": null, "bowing_at_this_x_eV": null, "end_members_gaps_in_this_structure_eV": {"ZrO2": 5.21}, "mixing_energy_meV_per_atom": 105.7, "interaction_parameter_eV_per_shared_site": 5.236, "formation_energy_eV_per_atom": -3.548, "density_g_per_cm3": 5.79, "volume_Å3_per_atom": 12.45, "volume_above_vegards_law_percent": 2.0}, "structure": {"cell": {"a": 5.302, "b": 5.25, "c": 5.478, "beta": 101.32}, "sites": [["Zr", "4e", 0.2378, 0.0491, 0.2713], [{"O": 0.969, "Te": 0.031}, "4e", 0.0215, 0.7416, 0.5565], [{"O": 0.969, "Te": 0.031}, "4e", 0.468, 0.212, 0.6121]], "relaxed_in": "r²SCAN", "starting_structure": "one between the relaxed ZrO2 and ZrTe2, both begun in the structure of ZrO2, which is a measured one from the Crystallography Open Database"}, "ground_state": {"method": "r²SCAN", "program": "dft", "energy_above_hull_meV_per_atom": 110}, "notes_on_the_results": {"notes": ["The cell didn't keep the structure that is given, since its atoms moved up to 0.9 Å from their sites, so its values are those of a distorted form.", "The valence top has only 13% of its weight at zone-boundary point k = (0.5, 0, 0) and the conduction bottom has only 21% of its weight at zone-boundary point k = (0.5, 0, 0). So the gap is neither direct nor indirect, and may be that of an impurity level within ZrO2's gap.", "The gap with spin–orbit coupling is HSE06's, less the 0.04 eV that the coupling takes from r²SCAN's gap in this cell.", "The bowing has no value, since the end members' structures differ too much. Taken as they stand, the gaps would give 61.05 eV.", "That figure is of the gap at zone-boundary point k = (0.5, 0, 0), which is 5.29 eV in ZrO2 and 0.80 in ZrTe2.", "In the form that it relaxes to, ZrTe2 has a gap of 0.36 eV.", "ZrTe2 keeps this space group, but differs much from ZrO2 in its atoms' places or its cell's shape, and the mixing energy and Vegard's law are taken from that form.", "Among measured and predicted phases the hull is of ZrO2 (P2_1/c) and ZrTe2 (P-3m1), and lies 4 meV per atom below those end members.", "The structure is the supercell's average, in ZrO2's symmetry, and the atoms lie up to 0.90 Å from its sites. A learned potential took the relaxation's first steps, and DFT finished it."]}, "run_times": {"this_property": ["r²SCAN single point, 2 runs (12 atoms): 11 s (72 k-points, spin-polarised) and 20 s (280 k-points) on 4 vCPUs (Intel Xeon).", "r²SCAN relaxation (12 atoms, 72 k-points, 5 steps): 11 s on 4 vCPUs (Intel Xeon).", "r²SCAN single point with band energies (12 atoms, 72 k-points, bands at 148 k-points): 6 s on 16 vCPUs (Intel Xeon).", "r²SCAN single point with band energies, 2 runs (12 atoms, 72 k-points): 5 s (bands at 31 k-points) and 10 s (bands at 10 k-points) on 4 vCPUs (Intel Xeon).", "The learned potential PET-MAD, first guess at the structure, which DFT may not use (12 atoms): 17 s on 4 vCPUs (AMD EPYC).", "r²SCAN single point, 9 runs (12 atoms): from 8 s (36 k-points, light settings) to 42 s (128 k-points) on 4 vCPUs (Intel Xeon), summing to 3.8 min.", "r²SCAN relaxation, 4 runs: from 4 s (12 atoms, 36 k-points, 2 steps) to 84 s (96 atoms, 2×2×2 k-mesh, 15 steps) on 16 vCPUs (AMD EPYC), summing to 1.9 min.", "r²SCAN single point with band energies, 3 runs: from 11 s (12 atoms, 72 k-points, bands at 40 k-points) to 22 s (12 atoms, 72 k-points, bands at 127 k-points) on 16 vCPUs, summing to 44 s.", "r²SCAN single point with band energies, 2 runs (12 atoms, 8 k-points, bands at 5 k-points): 8 to 15 s each on 4 vCPUs (Intel Xeon).", "The learned potential PET-MAD, relaxations of the shaken end members, with the choice of their supercell (96 atoms): 70 s on 4 vCPUs (AMD EPYC).", "HSE06 single point with band energies, 3 runs (12 atoms, bands at 5 k-points): from 12 s (40 k-points) to 34 s (8 k-points) on 16 vCPUs, summing to 58 s.", "HSE06 single point with band energies (12 atoms, 48 k-points, bands at 5 k-points): 36 s on 32 vCPUs (Intel Xeon).", "icet and the learned potential PET-MAD, search for a special quasirandom structure, and its relaxation to start DFT from (96 atoms): 67 s on 4 vCPUs (Intel Xeon).", "r²SCAN+SOC single point with band energies, 2 runs (12 atoms, 8 k-points, bands at 5 k-points): 16 to 52 s each on 4 vCPUs (Intel Xeon).", "r²SCAN+SOC single point with band energies (96 atoms, 1 k-point, bands at 1 k-point): 52 s on 16 vCPUs (Intel Xeon).", "HSE06 single point with unfolded bands (96 atoms, 1 k-point, bands at 4 k-points): 11 min on 16 vCPUs (AMD EPYC).", "Together these used 5.0 vCPU-hours.", "Its runs, timed or not, include those on its pure end members."]}}